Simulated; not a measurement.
{"formula": "K2Co3S4", "space_group": "Fmmm", "property": "band gap and magnetic moments under pressure", "method": {"name": "r²SCAN, from cells of slightly less and more volume with the shape and atoms relaxed, at 0 K", "program": "dft", "known_error": "In our tests of r²SCAN on nine mostly stiff crystals without moments, the gap's dE/d ln V was on average 1.0 eV from the measured one and its dE/dP 7 meV per GPa, though a soft crystal's error per GPa can be many times that, and those tests say nothing of a magnet's slopes."}, "notes": ["The remaining notes are on the crystal's structure and ground state.", "r²SCAN can choose the wrong magnetic order, or give one to a crystal that really has none."], "caution": "Some of these results are doubtful; see the notes after them.", "structure": {"cell": {"a": 5.678, "b": 9.705, "c": 13.4}, "sites": [["K", "8i", 0, 0, 0.3411], ["Co", "4a", 0, 0, 0], ["Co", "8e", 0.25, 0.25, 0], ["S", "16m", 0, 0.1668, 0.11]], "relaxed_in": "r²SCAN", "starting_structure": "a calculated one from the Alexandria database"}, "values": {"gap_slope_with_pressure_meV_per_GPa": 12.2, "gap_slope_with_log_volume_eV": -0.32, "least_direct_gap_slope_with_log_volume_eV": -0.4, "log_moment_slope_with_log_volume": 0.02, "hydrostatic_bulk_modulus_GPa": 26.2}, "ground_state": {"method": "r²SCAN", "program": "dft", "energy_above_hull_meV_per_atom": 28, "band_gap_eV": 1.22, "magnetic_order": "ferromagnetic", "kind_of_order_is_decided_in_this_method": false}, "notes_on_the_results": {"notes": ["With 2% less and more volume (steps of 0.02 in ln V), and the shape and atoms relaxed, in the same magnetic order, the pressure changes by +0.57 and −0.47 GPa, which is a bulk modulus of 26.2 GPa. Each 1% of volume changes a by 0.14%, b by 0.12% and c by 0.74%.", "The r²SCAN gap changes by +7 meV when squeezed and by −6 meV when stretched, so dE/d ln V is −0.32 eV and dE/dP is 12.2 meV per GPa.", "The least direct gap changes by +8 meV when squeezed and by −7 meV when stretched, so its dE/d ln V is −0.40 eV and its dE/dP is 15.1 meV per GPa.", "The integral of the spin density's size, which is 0.39 μB per atom, changes by −0.04% when squeezed and by +0.05% when stretched, so d ln m/d ln V is 0.02. The net moment doesn't change.", "A slope of under 1 eV in the volume is within the method's error, so even its sign is unsure.", "The remaining notes are on the crystal's structure and ground state.", "The crystal lies 28 meV per atom above another structure of this formula, one built by analogy with a form of K₂Mn₃S₄, in space group P2/c.", "The magnetic order is undecided, since the lowest states are too close to rank with confidence.", "The gap depends on the order: in r²SCAN and on the same k-points, another state, with opposed spins and no net moment, has a gap that is 0.14 eV wider.", "Without a U, the gap in r²SCAN of a compound with moments on an open d shell can be several times too narrow."]}, "run_times": {"this_property": ["r²SCAN relaxation in a fixed cell, 6 runs (9 atoms, 245 k-points, spin-polarised): from 13 s (1 step) to 19 s (3 steps) on 16 vCPUs (Intel Xeon), summing to 89 s.", "r²SCAN single point with band energies, 3 runs (9 atoms, 245 k-points, bands at 56 k-points, spin-polarised): 10 to 17 s each on 16 vCPUs (Intel Xeon), summing to 39 s.", "Together these used 34 vCPU-minutes."]}}